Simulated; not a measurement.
{"formula": "BaCaTi2N4", "space_group": "P4mm", "property": "electronic permittivity and Born charges", "method": {"name": "HSE06 perturbation theory, with the ions held, on the structure from r²SCAN", "program": "dft", "known_error": "In our tests of HSE06 on 19 crystals without moments, the electronic permittivity was typically 2% from the measured one, and at worst 35% too low."}, "notes": ["The indices and the reflectance, at normal incidence, hold well below the gap and above the vibrations, and the polarisability is by Clausius and Mossotti's relation. A single permittivity is a mean over directions, and the single index and the reflectance follow from the mean electronic permittivity. The principal indices are listed lowest first, and the birefringence is their spread.", "Tensors have x along a and y in the plane of a and b, and a Born tensor is that of the atom at its site's listed position, with a row for each direction of the field. An element's sites are numbered in the structure's order.", "The structure's stability wasn't tested in HSE06."], "caution": "Some of these results are doubtful; see the notes after them.", "values": {"electronic_permittivity": 6.8, "refractive_index": 2.61, "principal_refractive_indices": [2.539, 2.64, 2.64], "birefringence": 0.101, "reflectance_below_the_gap": 0.198, "electronic_polarisability_Å3_per_formula_unit": 18.6, "electronic_permittivity_tensor": [[6.97, 0, 0], [0, 6.97, 0], [0, 0, 6.45]], "born_charges_e": [{"site": "Ba", "mean": 2.83, "tensor": [[2.69, 0, 0], [0, 2.69, 0], [0, 0, 3.11]]}, {"site": "Ca", "mean": 2.58, "tensor": [[2.44, 0, 0], [0, 2.44, 0], [0, 0, 2.88]]}, {"site": "Ti1", "mean": 4.32, "tensor": [[4.66, 0, 0], [0, 4.66, 0], [0, 0, 3.65]]}, {"site": "Ti2", "mean": 4.11, "tensor": [[4.68, 0, 0], [0, 4.68, 0], [0, 0, 2.95]]}, {"site": "N1", "mean": -3.02, "tensor": [[-1.95, 0, 0], [0, -1.95, 0], [0, 0, -5.16]]}, {"site": "N2", "mean": -3.14, "tensor": [[-2.64, 0, 0], [0, -2.64, 0], [0, 0, -4.14]]}, {"site": "N3", "mean": -3.84, "tensor": [[-5.06, 0, 0], [0, -4.82, 0], [0, 0, -1.64]]}]}, "structure": {"cell": {"a": 3.898, "c": 7.773}, "sites": [["Ba", "1a", 0, 0, 0], ["Ca", "1b", 0.5, 0.5, 0.3236], ["Ti", "1a", 0, 0, 0.5742], ["Ti", "1b", 0.5, 0.5, 0.744], ["N", "1a", 0, 0, 0.3398], ["N", "1b", 0.5, 0.5, 0.979], ["N", "2c", 0.5, 0, 0.6577]], "relaxed_in": "r²SCAN", "starting_structure": "a calculated one from the Open Quantum Materials Database"}, "ground_state": {"method": "r²SCAN", "program": "dft", "energy_above_hull_meV_per_atom": 49, "magnetic_order": "none"}, "notes_on_the_results": {"notes": ["Those differ slightly, which adds to the error of any difference between the runs, and can by itself fail a check.", "The field's k-mesh was a little too coarse. So HSE06's response is corrected by two thirds of the change that r²SCAN shows from that mesh to a converged one, since HSE06's electronic permittivity changed by about that share in our tests. Uncorrected, the mean electronic permittivity is 6.62.", "Where the gap without exact exchange is narrow or closed, as it is here, HSE06's electronic permittivity can be far off.", "The remaining notes are on the crystal's structure and ground state.", "In a separate calculation of its elastic constants at 0 K, a strain lowered the structure's energy, so it came out mechanically unstable. These values are for it undistorted.", "At its size, the gap in r²SCAN is typically 20 to 40% too narrow, by our tests, and can be under half the real one."]}, "run_times": {"this_property": ["HSE06 single point (8 atoms, 64 k-points): 15 s on 16 vCPUs (Intel Xeon).", "HSE06 DFPT permittivity and Born charges with their ground state (8 atoms, 64 k-points): 4.7 min on 16 vCPUs (Intel Xeon).", "r²SCAN DFPT permittivity and Born charges with their ground state (8 atoms, 64 k-points): 94 s on 4 vCPUs (Intel Xeon).", "r²SCAN DFPT permittivity and Born charges with their ground state (8 atoms, 192 k-points, further k-points of its own for the field's response): 14 s on 16 vCPUs (AMD EPYC).", "Together these used 89 vCPU-minutes."]}}